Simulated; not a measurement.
{"series": "Guests put into the same voids of amorphous Ru₅₀Ti₅₀, in which only the guest changes", "guest": "W", "host": "amorphous Ru₅₀Ti₅₀", "what": "One extra W atom, put in turn into each cell's roomiest void and the roomiest that lies 4.5 Å or more from that, and the lowest way that was found out of the place in which it comes to rest. That can be the site of a host atom, which it has pushed away. These are single hops, often uphill or with neighbours moving too, and not a path across the film.", "method": "Plane-wave PAW DFT in our DFT code, in neutral cells at the host's own lattice, with a Gaussian smearing of 0.1 eV and no vibrational terms. r²SCAN relaxed the atoms to about 0.025 eV/Å, and ran climbing-image elastic bands to 0.06, at the one k-point (¼, ¼, ¼) and without the program's default test that a top has only one unstable direction. Its energies are single points with a search for lower electronic states, on a shifted 2×2×2 mesh, with a smooth cutoff centred on 510 eV, and are extrapolated to no smearing. PBEsol and RPBE have the same structures, scaled to the host's volume in that functional, with no relaxation or search of their own, so a very low barrier can come out negative. They start from r²SCAN's state, or for a foreign guest from V to Ni afresh, with a moment on it.", "search": "The learned potential PET-MAD-S 1.6 let the guest fall, up to six times, to any lower state that it found within 2 Å or behind a barrier under 0.3 eV. It then pulled it in up to 16 directions until it rested in a well 2 Å or more away, and relaxed up to six of those paths. r²SCAN ran up to four of the lowest. From r²SCAN's start, another learned potential then made bands to up to 32 points around the guest, and r²SCAN ran up to three of the lowest. Where r²SCAN met a lower start, both searches proposed again from there, for up to six rounds in all. r²SCAN's lowest band from the last start that moves the guest 1.8 Å or more is given, with any that ends in a well preferred. In 1 of the voids a like guest's result pointed to a much lower path or site, so its path, or its whole structure with this guest in its place, was tried too, with more rounds from any lower start. ", "definitions": "The solution energy is the cell's with the guest, less the host's and that of an atom of the guest's element. Where the host relaxed to a lower state once the guest was taken out, that state is the reference (host_settled_by_eV). The barrier is the path's top over its start, and the top over the element is the sum of those two. Any settling of the glass along the path counts in its top and end. Where the guest's resting place includes the chief moves of a still lower state, which the same cell reached once a guest was taken out in another run, that one is the reference (host_settled_in_another_run_by_eV). An element's reference is its crystal, relaxed in each functional: body-centred cubic W. A rate is (kT/h) exp(−barrier/kT), with that prefactor assumed, for a guest that is already at the start. It ignores the hop back, and so is no rate of diffusion. Neighbours lie within 0.45 Å of the sum of the two covalent radii. Charges and volumes are Bader's, and are null where the program warned of unstable basins at or beside the guest, and for Be, whose charges proved erratic. Moments are Hirshfeld's, and in a host that is otherwise no magnet a small one on the cell alone may be an artefact. atoms_near lists those within 3.6 Å of the guest, by their x, y and z from it in Å. band is at the one k-point, and gives each image's distance of the guest from its start in Å, and its energy in eV. Of the other bands, an unfinished one was usually stopped as too high, so its top is no saddle, and one to no well ends under 0.05 eV below its top. band's_warnings are the program's own codes. estimated_change_at_a_relaxed_volume_eV comes from the pressures and the bulk modulus, and isn't included in any value.", "lab_check": "This missed its check. In 16 scored cases in glasses of metals alone, the main method's mean barrier was on average 48% from the measured activation energy of diffusion (Hahn et al., 1987; Dörner and Mehrer, 1991; Sharma et al., 1994; Faupel et al., 2003; Rigoni et al., 2024), and too low in all, where our mark was 20%. So these single hops' barriers and rates shouldn't be taken for those of long-range diffusion. Changes between guests in one glass were off by a mean of 0.18 eV, or 65% of their measured size, and 8 of the 8 over 0.3 eV had the right sign. Ag's mean barrier in CuZr was 32% over a doubtful measurement that we had set aside beforehand. No solution energy was checked.", "known_errors": "Sites differ, so in nitrides and carbides a case's mean solution energy has a standard error of about 0.24 eV (34% of its typical size), and its mean barrier one of 0.23 eV (18%). In other hosts those are 0.16 eV (26%) and 0.18 eV (16%). A missed path leaves a barrier too high, and a missed site leaves a solution energy too high and usually its barrier too low. A settling of the glass that no run exposed counts as binding, and leaves a solution energy too low. The later rounds of the search lowered the first round's top by over 0.1 eV in 161 of 791 voids. In 5% of hops the motion across the top is chiefly the host's, so the barrier of the guest's own step may differ. In 15 cases, a search twice as hard from another seed moved 90 solution energies by a mean of 0.24 eV (31% of their mean size): 22 down and 14 up by over 0.1 eV, and at worst by 2.0. It moved 88 barriers by a mean of 0.29 eV (22% of their mean size): 22 down and 24 up by over 0.1 eV, and at worst by 2.5. It moved those 15 cases' mean barriers by a mean of 0.16 eV (12% of their mean size). Going from the one k-point to the mesh moved 1309 barriers of voids and vacancies by a mean of 0.05 eV (5% of their mean size), and a 3×3×3 mesh then moved 16 voids' barriers by a mean of 0.02 eV (1% of their mean size). VASP's r²SCAN, on the same structures, differed from 23 barriers by a mean of 0.005 eV (0.5% of their mean size). The test of a top's order left 13 voids' barriers unchanged, 12 of them in metallic glasses. Three more, in trial cells of nitrides, gave no comparison, as the repeat found a lower start. No larger cell was tried.", "the_host": {"cells": "3 periodic cells with no surface, chosen from four or five for a low energy and no strong Bragg peak, though so small a cell can be partly ordered or demixed. Learned potentials quenched them from the melt (NEP89, under 1 GPa, at about 100 K/ps; PET-MAD-S 1.6 at about 100 and 2000 K/ps). The learned PET-MAD-S 1.6 annealed each briefly and kept whichever of 510 or more local disturbances, swaps of unlike atoms among them, lowered it, and r²SCAN relaxed it to about zero stress. Such a glass can still settle further, and a deposited film can be more porous, less pure or crystalline.", "atoms_in_a_cell": {"Ru": 50, "Ti": 50}, "in_r²SCAN_without_spin": {"density_g_cm3": 8.17, "one_cell's_rough_bulk_modulus_GPa": 200, "states_at_the_Fermi_level_per_eV_and_atom": 0.7, "mean_Bader_charges_e": {"Ru": -1.29, "Ti": 1.29}}}, "over_the_voids": {"solution_energy_eV": {"count": 5, "mean": {"PBEsol": 0.78, "RPBE": 0.8}, "r²SCAN's_range": [0.25], "r²SCAN's_standard_error": 0.3, "methods'_agreement_beyond_0.05_eV": {"on_each_member's_sign": {"agree": 4, "disagree": 1}, "on_each_pair's_order": {"agree": 9, "disagree": 0, "too_close_to_tell": 1}}}, "barrier_eV": {"count": 5, "mean": {"r²SCAN": 1.19, "PBEsol": 1.26, "RPBE": 1.16}, "r²SCAN's_range": [2.64], "r²SCAN's_standard_error": 0.38, "methods'_agreement_beyond_0.05_eV": {"on_each_member's_sign": {"agree": 5, "disagree": 0}, "on_each_pair's_order": {"agree": 10, "disagree": 0}}}, "top_over_the_element_eV": {"count": 5, "mean": {"r²SCAN": 2.17, "PBEsol": 2.03, "RPBE": 1.96}, "r²SCAN's_range": [1.05, 2.94], "r²SCAN's_standard_error": 0.33, "methods'_agreement_beyond_0.05_eV": {"on_each_member's_sign": {"agree": 5, "disagree": 0}, "on_each_pair's_order": {"agree": 10, "disagree": 0}}}}, "voids": [{"cell": 1, "end_over_start_eV": {"RPBE": 0.45}, "log10_of_the_hop's_rate_per_s": {"100 °C": {"r²SCAN": -0.4, "PBEsol": -1.3, "RPBE": -0.2, "spread": 1.1}, "400 °C": {"r²SCAN": 5.8, "PBEsol": 5.3, "RPBE": 5.9, "spread": 0.6}}, "in_r²SCAN": {"start's_distance_from_the_void_Å": 0.4, "at_the_start": {"neighbours": {"Ru": {"count": 6, "shortest_Å": 2.44, "mean_Å": 2.72}, "Ti": {"count": 7, "shortest_Å": 2.49, "mean_Å": 2.95}}, "charge_e": -0.11, "volume_Å³": 17.1, "moment_μB": 0.0}, "host_atoms_displaced_over_1_Å_at_the_start": {}, "rise_in_the_cell's_pressure_on_insertion_GPa": 2.23, "estimated_change_at_a_relaxed_volume_eV": {"solution_energy": -0.11, "barrier": -0.02}, "at_the_top": {"neighbours": {"Ru": {"count": 7, "shortest_Å": 2.41, "mean_Å": 2.92}, "Ti": {"count": 6, "shortest_Å": 2.57, "mean_Å": 2.83}}, "charge_e": -0.1, "volume_Å³": 18.3, "moment_μB": 0.0}, "moving_most_across_the_top": "Ti, 2.6 Å from the guest", "at_the_end": {"neighbours": {"Ru": {"count": 7, "shortest_Å": 2.45, "mean_Å": 2.81}, "Ti": {"count": 6, "shortest_Å": 2.79, "mean_Å": 2.9}}, "charge_e": 0.09, "volume_Å³": 17.7, "moment_μB": 0.0}, "jump_Å": 2.09, "neighbours_left_behind": 5, "other_atoms_that_moved_over_1_Å": ["Ti 2.3", "Ru 1.2", "Ti 1.1"], "band": [[0.0, 0.0], [0.3, 0.14], [0.4, 0.37], [0.7, 0.76], [1.0, 0.88], [1.2, 0.83], [1.4, 0.6], [1.7, 0.53], [1.9, 0.67], [2.0, 0.59], [2.1, 0.43]], "other_bands'_tops_eV": ["0.88", "1.15 (unfinished)", "1.27 (unfinished)", "1.32 (unfinished)", "1.70 (unfinished)"], "moved_with_spin": false, "rise_in_the_cell's_pressure_from_start_to_top_GPa": 0.18}}, {"cell": 1, "took_the_site_of_a_host_atom": "Ru", "solution_energy_eV": {"r²SCAN": 0.3, "PBEsol": 0.28, "RPBE": 0.25}, "barrier_eV": {"r²SCAN": 2.64, "RPBE": 2.48}, "top_over_the_element_eV": {"r²SCAN": 2.94, "PBEsol": 2.95, "RPBE": 2.73}, "end_over_start_eV": {"r²SCAN": 2.27, "PBEsol": 2.26, "RPBE": 2.13}, "log10_of_the_hop's_rate_per_s": {"100 °C": {"r²SCAN": -22.7, "PBEsol": -23.2, "RPBE": -20.6, "spread": 2.6}, "400 °C": {"r²SCAN": -6.6, "PBEsol": -6.9, "RPBE": -5.4, "spread": 1.5}}, "in_r²SCAN": {"start's_distance_from_the_void_Å": 2.5, "at_the_start": {"neighbours": {"Ru": {"count": 6, "shortest_Å": 2.47, "mean_Å": 2.68}, "Ti": {"count": 7, "shortest_Å": 2.78, "mean_Å": 2.98}}, "charge_e": 0.01, "volume_Å³": 17.7, "moment_μB": 0.0, "atoms_near": "Ru -0.44 1.09 2.18; Ru 1.75 -1.83 -0.36; Ru -1.73 -1.36 1.62; Ru 0.83 -0.48 -2.58; Ru -2.72 -0.22 -0.52; Ti 0.71 1.98 -1.81; Ti -1.12 -2.03 -1.55; Ru 2.58 0.97 -0.55; Ti -1.67 2.28 -0.31; Ti 0.86 -1.76 2.21; Ti 1.04 2.65 1.08; Ti -1.72 0.56 -2.64; Ti 2.66 0.27 1.86"}, "host_atoms_displaced_over_1_Å_at_the_start": {"Ru": 4}, "rise_in_the_cell's_pressure_on_insertion_GPa": 2.17, "estimated_change_at_a_relaxed_volume_eV": {"solution_energy": -0.11, "barrier": -0.08}, "at_the_top": {"neighbours": {"Ru": {"count": 6, "shortest_Å": 2.42, "mean_Å": 2.67}, "Ti": {"count": 6, "shortest_Å": 2.62, "mean_Å": 2.92}}, "charge_e": -0.01, "volume_Å³": 17.2, "moment_μB": 0.0}, "moving_most_across_the_top": "Ru, 2.4 Å from the guest", "at_the_end": {"neighbours": {"Ru": {"count": 6, "shortest_Å": 2.47, "mean_Å": 2.64}, "Ti": {"count": 7, "shortest_Å": 2.61, "mean_Å": 3.01}}, "charge_e": -0.05, "volume_Å³": 17.6, "moment_μB": 0.0}, "jump_Å": 2.19, "neighbours_left_behind": 5, "other_atoms_that_moved_over_1_Å": ["Ru 2.4", "Ru 1.5"], "band": [[0.0, 0.0], [0.0, 0.3], [0.1, 0.35], [0.1, 0.27], [0.4, 0.45], [0.9, 1.05], [1.3, 1.68], [1.6, 2.12], [2.0, 2.51], [2.1, 2.29], [2.2, 2.16]], "other_bands'_tops_eV": ["3.12 (unfinished)", "3.34 (unfinished)", "4.01 (unfinished)", "4.61 (unfinished)"], "moved_with_spin": false, "rise_in_the_cell's_pressure_from_start_to_top_GPa": 0.66}}, {"cell": 2, "solution_energy_eV": {"r²SCAN": 0.25, "PBEsol": -0.08, "RPBE": 0.05}, "barrier_eV": {"r²SCAN": 0.8, "PBEsol": 0.94, "RPBE": 0.88}, "top_over_the_element_eV": {"r²SCAN": 1.05, "PBEsol": 0.86, "RPBE": 0.93}, "end_over_start_eV": {"r²SCAN": 0.32, "PBEsol": 0.17, "RPBE": 0.28}, "log10_of_the_hop's_rate_per_s": {"100 °C": {"r²SCAN": 2.1, "PBEsol": 0.2, "RPBE": 1.0, "spread": 1.9}, "400 °C": {"r²SCAN": 7.2, "PBEsol": 6.1, "RPBE": 6.5, "spread": 1.1}}, "in_r²SCAN": {"start's_distance_from_the_void_Å": 1.1, "at_the_start": {"neighbours": {"Ru": {"count": 6, "shortest_Å": 2.46, "mean_Å": 2.61}, "Ti": {"count": 7, "shortest_Å": 2.67, "mean_Å": 3.11}}, "charge_e": -0.15, "volume_Å³": 18.8, "moment_μB": 0.0}, "host_atoms_displaced_over_1_Å_at_the_start": {"Ru": 1}, "rise_in_the_cell's_pressure_on_insertion_GPa": 1.78, "estimated_change_at_a_relaxed_volume_eV": {"solution_energy": -0.08, "barrier": 0.0}, "at_the_top": {"neighbours": {"Ru": {"count": 8, "shortest_Å": 2.46, "mean_Å": 2.91}, "Ti": {"count": 5, "shortest_Å": 2.56, "mean_Å": 2.83}}, "charge_e": -0.07, "volume_Å³": 18.1, "moment_μB": 0.0}, "moving_most_across_the_top": "the guest", "at_the_end": {"neighbours": {"Ru": {"count": 7, "shortest_Å": 2.48, "mean_Å": 2.73}, "Ti": {"count": 5, "shortest_Å": 2.69, "mean_Å": 2.89}}, "charge_e": 0.21, "volume_Å³": 17.0, "moment_μB": 0.0}, "jump_Å": 3.26, "neighbours_left_behind": 8, "other_atoms_that_moved_over_1_Å": ["Ti 2.4", "Ru 2.3", "Ru 2.3", "Ru 2.1", "Ru 1.5", "Ti 1.1", "Ti 1.0"], "band": [[0.0, 0.0], [0.2, 0.25], [1.1, 1.0], [1.4, 0.77], [1.6, 0.67], [1.8, 0.78], [2.0, 0.71], [2.1, 0.81], [2.1, 0.56], [3.1, 0.43], [3.3, 0.29]], "other_bands'_tops_eV": ["2.14 (unfinished)", "2.19 (unfinished)", "2.25 (unfinished)", "2.35 (unfinished)", "3.39 (unfinished)"], "moved_with_spin": false, "rise_in_the_cell's_pressure_from_start_to_top_GPa": 0.02}}, {"cell": 2, "no_barrier": "The cell has largely crystallised around this guest, so this place gives no value."}, {"cell": 3, "solution_energy_eV": {"PBEsol": 1.36, "RPBE": 1.37}, "barrier_eV": {"PBEsol": 0.5, "RPBE": 0.43}, "top_over_the_element_eV": {"PBEsol": 1.86, "RPBE": 1.79}, "log10_of_the_hop's_rate_per_s": {"100 °C": {"r²SCAN": 6.5, "PBEsol": 6.2, "RPBE": 7.1, "spread": 0.9}, "400 °C": {"r²SCAN": 9.6, "PBEsol": 9.4, "RPBE": 10.0, "spread": 0.6}}, "host_settled_by_eV": {"r²SCAN": 0.29}, "in_r²SCAN": {"start's_distance_from_the_void_Å": 1.3, "at_the_start": {"neighbours": {"Ru": {"count": 4, "shortest_Å": 2.45, "mean_Å": 2.73}, "Ti": {"count": 8, "shortest_Å": 2.42, "mean_Å": 2.92}}, "charge_e": -0.48, "volume_Å³": 19.8, "moment_μB": 0.0}, "host_atoms_displaced_over_1_Å_at_the_start": {"Ti": 1}, "rise_in_the_cell's_pressure_on_insertion_GPa": 1.99, "estimated_change_at_a_relaxed_volume_eV": {"solution_energy": -0.08, "barrier": -0.03}, "at_the_top": {"neighbours": {"Ru": {"count": 5, "shortest_Å": 2.41, "mean_Å": 2.72}, "Ti": {"count": 7, "shortest_Å": 2.6, "mean_Å": 2.99}}, "charge_e": -0.27, "volume_Å³": 19.0, "moment_μB": 0.0}, "moving_most_across_the_top": "the guest", "at_the_end": {"neighbours": {"Ru": {"count": 6, "shortest_Å": 2.48, "mean_Å": 2.78}, "Ti": {"count": 8, "shortest_Å": 2.77, "mean_Å": 3.0}}, "charge_e": -0.19, "volume_Å³": 19.1, "moment_μB": 0.0}, "jump_Å": 2.42, "neighbours_left_behind": 5, "other_atoms_that_moved_over_1_Å": ["Ru 2.3", "Ti 2.1", "Ti 1.4", "Ru 1.4"], "band": [[0.0, 0.0], [0.1, 0.2], [0.1, 0.24], [0.3, 0.37], [0.7, 0.29], [0.8, 0.5], [1.1, 0.4], [1.3, -0.17], [1.8, -0.26], [2.2, -0.48], [2.4, -0.61]], "other_bands'_tops_eV": ["0.81", "1.23 (unfinished)", "1.60 (unfinished)", "2.10 (unfinished)", "2.25 (unfinished)"], "moved_with_spin": false, "rise_in_the_cell's_pressure_from_start_to_top_GPa": 0.29}}, {"cell": 3, "doubts": ["Some of these results are doubtful; see the notes after them."], "solution_energy_eV": {"r²SCAN": 1.2, "PBEsol": 0.87, "RPBE": 0.92}, "barrier_eV": {"r²SCAN": 1.07, "PBEsol": 1.13, "RPBE": 1.05}, "top_over_the_element_eV": {"r²SCAN": 2.28, "PBEsol": 2.01, "RPBE": 1.97}, "end_over_start_eV": {"r²SCAN": 0.69, "PBEsol": 0.85, "RPBE": 0.82}, "log10_of_the_hop's_rate_per_s": {"100 °C": {"r²SCAN": -1.6, "PBEsol": -2.4, "RPBE": -1.3, "spread": 1.1}, "400 °C": {"r²SCAN": 5.1, "PBEsol": 4.7, "RPBE": 5.3, "spread": 0.6}}, "host_settled_in_another_run_by_eV": {"r²SCAN": 0.29}, "in_r²SCAN": {"start's_distance_from_the_void_Å": 2.0, "at_the_start": {"neighbours": {"Ru": {"count": 7, "shortest_Å": 2.41, "mean_Å": 2.85}, "Ti": {"count": 7, "shortest_Å": 2.7, "mean_Å": 3.06}}, "charge_e": 0.18, "volume_Å³": 17.9, "moment_μB": 0.0}, "host_atoms_displaced_over_1_Å_at_the_start": {"Ru": 3, "Ti": 6}, "rise_in_the_cell's_pressure_on_insertion_GPa": 1.91, "estimated_change_at_a_relaxed_volume_eV": {"solution_energy": -0.07, "barrier": -0.04}, "at_the_top": {"neighbours": {"Ru": {"count": 6, "shortest_Å": 2.46, "mean_Å": 2.78}, "Ti": {"count": 7, "shortest_Å": 2.61, "mean_Å": 2.98}}, "charge_e": -0.12, "volume_Å³": 18.9, "moment_μB": 0.0, "atoms_near": "Ru 2.02 1.17 -0.76; Ru -0.68 0.48 2.32; Ru 0.53 -0.52 -2.43; Ti -2.01 0.58 -1.57; Ru -1.35 -2.02 -0.97; Ti -0.60 -2.09 1.84; Ti -0.58 2.79 0.26; Ti 2.84 -0.29 1.03; Ti 1.51 -2.48 -0.95; Ti 0.22 2.05 -2.31; Ru 1.57 2.07 1.79; Ti -2.77 1.56 1.02; Ru -3.02 -0.94 1.38"}, "moving_most_across_the_top": "Ru, 6.3 Å from the guest", "at_the_end": {"neighbours": {"Ru": {"count": 6, "shortest_Å": 2.42, "mean_Å": 2.81}, "Ti": {"count": 8, "shortest_Å": 2.7, "mean_Å": 3.03}}, "charge_e": -0.14, "volume_Å³": 19.1, "moment_μB": 0.0}, "jump_Å": 2.02, "neighbours_left_behind": 4, "other_atoms_that_moved_over_1_Å": ["Ti 1.9", "Ru 1.5", "Ti 1.2", "Ru 1.2", "Ti 1.1"], "band": [[0.0, 0.0], [0.1, 0.1], [0.3, 0.55], [0.7, 0.4], [1.1, 0.61], [1.3, 0.78], [1.3, 1.01], [1.3, 0.74], [1.4, 0.83], [1.6, 0.83], [2.0, 0.78]], "band's_warnings": ["neb_end_point"], "other_bands'_tops_eV": ["1.41", "1.43", "1.35 (unfinished)", "1.50 (unfinished)"], "moved_with_spin": false, "rise_in_the_cell's_pressure_from_start_to_top_GPa": 0.47}, "notes_on_the_results": {"doubts": ["The motion across the top is chiefly that of other atoms, so the barrier of the hopping atom's own step may differ."]}}], "run_times": ["a search for paths on the learned potential PET-MAD-S 1.6 (101 atoms): 6,274 s on 16 vCPUs (AMD EPYC).", "r²SCAN relaxations and elastic bands in our DFT code, for a guest in a void, 17 runs (101 atoms): 45 to 100 s each on one H100.", "searches for saddles and their ends with a learned potential, and not DFT, 8 runs (101 atoms): 65 to 201 s each on one shared H100.", "searches for lower electronic states, and single points in r²SCAN, PBEsol and RPBE, in our DFT code, 9 runs (100 to 101 atoms): 37 to 170 s each on one H100.", "a search for paths on the learned potential PET-MAD-S 1.6, 2 runs (101 atoms): 1,148 to 1,430 s each on 4 vCPUs (AMD EPYC).", "r²SCAN relaxation of an element's crystal in our DFT code (1 atoms): 9 s on 8 vCPUs (AMD EPYC).", "PBEsol relaxation of an element's crystal in our DFT code (1 atoms): 7 s on 8 vCPUs (AMD EPYC).", "RPBE relaxation of an element's crystal in our DFT code (1 atoms): 8 s on 8 vCPUs (AMD EPYC).", "searches for lower electronic states, and single points in r²SCAN, PBEsol and RPBE, in our DFT code, 2 runs (100 atoms): 41 to 43 s each on one H200."]}